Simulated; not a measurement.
{"formula": "AgCu(BF4)2", "space_group": "P-3m1", "property": "orbital make-up of the electronic states", "method": {"name": "r²SCAN, with Löwdin's projections of the states", "program": "our DFT code", "known_error": "In our tests on 61 crystals, our DFT code and VASP agreed within 0.05 eV on a centre and 1 point on a share nine times in ten, but another choice of orbitals often changes a share by 10 to 60% of itself, and typically moves a centre by 0.1 eV, or by 0.3 for an early metal's d and 0.7 for a metal's p."}, "notes": ["Our DFT code projects the states on free atoms' orbitals, made orthogonal by Löwdin's method, and our own script averages over energy, so counts and shares are approximate.", "A shell's centre is the mean energy of the middle 80% of its filled states, over all its element's atoms, and its marks are the means around their 10% and 90% points. Its count includes its share of the bonds, so a formally empty shell has one too.", "Energies are from the valence-band top, and states are counted down to −12 eV. A shell may have gaps between its marks, so its centre is a mean and needn't be a level. Weight in a distant band can pull a mark far out, and the centre too.", "The shares of the highest filled and the lowest empty state are means over any states that are degenerate with them. Those within 0.3 eV can differ, since a flatter band nearby can outweigh that state.", "The remaining notes are on the crystal's structure and ground state.", "r²SCAN puts Cu's and Ag's filled d levels too high, so such a compound's gap is typically 1 to 2 eV too narrow, and can close."], "caution": "Some of these results are doubtful; see the notes after them.", "structure": {"cell": {"a": 5.101, "c": 7.027}, "sites": [["Ag", "1a", 0, 0, 0], ["Cu", "1b", 0, 0, 0.5], ["B", "2d", "1/3", "2/3", 0.2135], ["F", "2d", "1/3", "2/3", 0.0163], ["F", "6i", 0.1833, 0.8167, 0.2811]], "relaxed_in": "r²SCAN", "starting_structure": "a calculated one from the Alexandria database"}, "values": {"filled_shells": {"Ag 4d": {"electrons_per_atom": 10.0, "centre_eV": -3.3, "lower_mark_eV": -4.2, "upper_mark_eV": -3.1}, "Cu 3d": {"electrons_per_atom": 10.0, "centre_eV": -0.25, "lower_mark_eV": -0.4, "upper_mark_eV": 0.0}, "B 2p": {"electrons_per_atom": 0.8, "centre_eV": -9.6, "lower_mark_eV": -10.0, "upper_mark_eV": -8.3}, "F 2p": {"electrons_per_atom": 5.6, "centre_eV": -7.38, "lower_mark_eV": -10.3, "upper_mark_eV": -5.7}}, "shares_within_0.3_eV_of_the_valence_band_top_percent": {"Cu 3d": 95, "F 2p": 3, "the rest": 1}, "shares_within_0.3_eV_of_the_conduction_band_bottom_percent": {"F 2p": 2, "B 2p": 1, "Cu 3d": 1, "the rest": 96}, "shares_of_the_highest_filled_state_percent": {"Cu 3d": 95, "F 2p": 3, "the rest": 1}, "shares_of_the_lowest_empty_state_percent": {"F 2p": 1, "Cu 3d": 1, "the rest": 98}}, "ground_state": {"method": "r²SCAN", "program": "our DFT code", "energy_above_hull_meV_per_atom": 65, "magnetic_order": "none"}, "notes_on_the_results": {"notes": ["What a shell has below the lowest energy that is counted, as in the 2s bands of N, O and F, is left out, so its count can be short. That limit may run through a band here, so the marks and centres of B 2p and F 2p may depend on it.", "The rest of the states lies in shells that aren't named, such as most elements' outer s, or in no orbital, as between the atoms. At the conduction-band bottom it is so large that the named shells are a poor description. Most metals' empty p shells aren't projected on, so their neighbours' counts and shares take in part of that weight."]}, "run_times": {"this_property": ["Our DFT code, r²SCAN single point with density of states (12 atoms, 144 k-points, 1,352-point k-mesh for the density of states): 8 s on 16 vCPUs (AMD EPYC)."]}}